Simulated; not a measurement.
{"formula": "Mg4Ag3Sn", "space_group": "R-3m", "property": "electric field gradients and quadrupole couplings", "method": {"name": "r²SCAN", "program": "dft", "known_error": "In our tests on 74 crystals, 83 quadrupole couplings of various elements lay typically 10% from the measured ones, and within 25% four times in five, though small ones can be far off."}, "notes": ["The gradients are for atoms at rest. Vzz is the tensor's principal value of largest size. A coupling is the size of eQVzz/h, for the isotope's tabulated quadrupole moment Q (Stone, IAEA, INDC(NDS)-0833, 2021). A site's number counts its element's sites in the structure's order.", "Spin–orbit coupling is left out, which can move the gradients at and beside Sn. In our tests it moved some heavy elements' by next to nothing, and Bi's in Bi₂Se₃ by over half."], "caution": "Some of these results are doubtful; see the notes after them.", "values": {"sites": {"Mg1": {"Vzz_1e21_V_per_m2": -0.13, "asymmetry": 0.0, "Vzz_axis": "along c (towards a neighbouring Ag)", "isotope": "25Mg", "quadrupole_coupling_size_MHz": 0.62, "highest_NQR_line_MHz": 0.186}, "Mg2": {"Vzz_1e21_V_per_m2": 0.34, "asymmetry": 0.0, "Vzz_axis": "along c (along its bonds to Ag and Sn)", "isotope": "25Mg", "quadrupole_coupling_size_MHz": 1.65, "highest_NQR_line_MHz": 0.495}, "Ag1": {"Vzz_1e21_V_per_m2": -0.61, "asymmetry": 0.0}, "Ag2": {"Vzz_1e21_V_per_m2": 0.86, "asymmetry": 0.0}, "Sn": {"Vzz_1e21_V_per_m2": 3.12, "asymmetry": 0.0}}}, "structure": {"cell": {"a": 4.753, "c": 23.711}, "sites": [["Mg", "6c", 0, 0, 0.1188], ["Mg", "6c", 0, 0, 0.3716], ["Ag", "3a", 0, 0, 0], ["Ag", "6c", 0, 0, 0.254], ["Sn", "3b", 0, 0, 0.5]], "relaxed_in": "r²SCAN", "starting_structure": "a calculated one from the Alexandria database"}, "ground_state": {"method": "r²SCAN", "program": "dft", "energy_above_hull_meV_per_atom": 45, "magnetic_order": "none"}, "notes_on_the_results": {"notes": ["At Mg1, a coarser mesh of k-points changes the gradient by 6%.", "At Ag1, Ag2 and Sn, a coarser mesh of k-points may change the gradient by up to a quarter, or by 0.04 × 10²¹ V/m² where it is small."]}, "run_times": {"this_property": ["r²SCAN single point with electric field gradients, 2 runs (8 atoms): 8 s (1,323 k-points) and 14 s (2,916 k-points) on 16 vCPUs (AMD EPYC)."]}}